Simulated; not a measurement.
{"series": "Core levels after adsorption of HfCp2Me2 on metals with adsorbed O", "what_changes": "the metal, with its usual cover of O", "about": "These values are gathered from the members' own records, and the series may have further members that aren't given here. A pair of members is compared in the methods that have both. The methods disagree on it if two put it in opposite orders, each by more than any stated margin, and it's otherwise too close to tell if one is within that margin. Signs are counted likewise. A percentage is null where the mean size is within the margin. Agreement between methods doesn't show that they're right.", "quantities": [{"quantity": "Hf 4f7/2 binding energy from the Fermi level, in eV", "methods_and_checks": ["Plane-wave PAW DFT in VASP 6.6.1, as the difference of total energies with and without a core hole, corrected on a surface for the hole's periodic images. Each functional takes the same structure, which r²SCAN+rVV10 in our DFT code relaxed, mostly from a learned potential's proposal. Each element's binding energies are tied to one measured line, so the functionals' agreement on their size shows little, and it's their changes between members that test them. The runs have a frozen core, and on our test molecules r²SCAN's 2p shifts of Al, Si, P and S were on average 6 to 7% larger than all-electron PySCF's, by up to 0.6 eV, and some metals' were off by as large a share or more. A small shift whose initial- and final-state parts nearly cancel can be off by a larger one. A member with unlike atoms of an element gives the sort that its note names. Unless the quantity names an element, that atom can be of another element from one member to the next, as the one that binds comes first. Outside metals each face has its own zero, its vacuum level, so a change of binding energy between faces includes that of their potentials, and spectra wouldn't show it as it stands. Members can differ in their site and coverage, and their own records have the known errors."], "members": [{"member": "Mo(110), with half a layer of O in threefold hollows (2×1)", "note": "4f7/2 of Hf in HfCp2Me2, bonded to 12 C; its sort is unchecked against measurements", "r²SCAN": 15.92, "RPBE": 15.76, "PBEsol": 15.63}, {"member": "Ru(0001), with a quarter layer of O in hcp hollows (2×2)", "note": "4f7/2 of Hf in HfCp2Me2, bonded to H and 12 C; its sort is unchecked against measurements", "r²SCAN": 15.96, "RPBE": 15.81, "PBEsol": 15.66}], "agreement": {"margin": 0.1, "all methods": {"on_each_member's_sign": {"agree": 2, "disagree": 0}, "on_each_pair's_order": {"agree": 0, "disagree": 0, "too_close_to_tell": 1}}, "RPBE against r²SCAN": {"on_each_member's_sign": {"agree": 2, "disagree": 0}, "on_each_pair's_order": {"agree": 0, "disagree": 0, "too_close_to_tell": 1}, "mean_difference": -0.155, "mean_absolute_difference_as_percent_of_the_mean_size": 1.0, "mean_absolute_difference_in_changes_between_members_as_percent_of_their_mean_size": null}, "PBEsol against r²SCAN": {"on_each_member's_sign": {"agree": 2, "disagree": 0}, "on_each_pair's_order": {"agree": 0, "disagree": 0, "too_close_to_tell": 1}, "mean_difference": -0.295, "mean_absolute_difference_as_percent_of_the_mean_size": 1.9, "mean_absolute_difference_in_changes_between_members_as_percent_of_their_mean_size": null}}}, {"quantity": "shift from free HfCp2Me2's Hf bonded to 12 C, in eV", "methods_and_checks": ["Plane-wave PAW DFT in VASP 6.6.1, as the difference of total energies with and without a core hole, corrected on a surface for the hole's periodic images. Each functional takes the same structure, which r²SCAN+rVV10 in our DFT code relaxed, mostly from a learned potential's proposal. Each element's binding energies are tied to one measured line, so the functionals' agreement on their size shows little, and it's their changes between members that test them. The runs have a frozen core, and on our test molecules r²SCAN's 2p shifts of Al, Si, P and S were on average 6 to 7% larger than all-electron PySCF's, by up to 0.6 eV, and some metals' were off by as large a share or more. A small shift whose initial- and final-state parts nearly cancel can be off by a larger one. A member with unlike atoms of an element gives the sort that its note names. Unless the quantity names an element, that atom can be of another element from one member to the next, as the one that binds comes first. Outside metals each face has its own zero, its vacuum level, so a change of binding energy between faces includes that of their potentials, and spectra wouldn't show it as it stands. Members can differ in their site and coverage, and their own records have the known errors."], "members": [{"member": "Mo(110), with half a layer of O in threefold hollows (2×1)", "note": "4f7/2 of Hf in HfCp2Me2, bonded to 12 C; counted from free HfCp2Me2's Hf bonded to 12 C; its sort is unchecked against measurements", "r²SCAN": 0.05, "RPBE": -0.12, "PBEsol": 0.0}, {"member": "Ru(0001), with a quarter layer of O in hcp hollows (2×2)", "note": "4f7/2 of Hf in HfCp2Me2, bonded to H and 12 C; counted from free HfCp2Me2's Hf bonded to 12 C; its sort is unchecked against measurements", "r²SCAN": 0.21, "RPBE": 0.05, "PBEsol": 0.17}], "agreement": {"margin": 0.1, "all methods": {"on_each_member's_sign": {"agree": 0, "disagree": 0, "too_close_to_tell": 2}, "on_each_pair's_order": {"agree": 1, "disagree": 0}}, "RPBE against r²SCAN": {"on_each_member's_sign": {"agree": 0, "disagree": 0, "too_close_to_tell": 2}, "on_each_pair's_order": {"agree": 1, "disagree": 0}, "mean_difference": -0.165, "mean_absolute_difference_as_percent_of_the_mean_size": 126.9, "mean_absolute_difference_in_changes_between_members_as_percent_of_their_mean_size": 6.3}, "PBEsol against r²SCAN": {"on_each_member's_sign": {"agree": 1, "disagree": 0, "too_close_to_tell": 1}, "on_each_pair's_order": {"agree": 1, "disagree": 0}, "mean_difference": -0.045, "mean_absolute_difference_as_percent_of_the_mean_size": 34.6, "mean_absolute_difference_in_changes_between_members_as_percent_of_their_mean_size": 6.3}}}, {"quantity": "C 1s binding energy from the Fermi level, in eV", "methods_and_checks": ["Plane-wave PAW DFT in VASP 6.6.1, as the difference of total energies with and without a core hole, corrected on a surface for the hole's periodic images. Each functional takes the same structure, which r²SCAN+rVV10 in our DFT code relaxed, mostly from a learned potential's proposal. Each element's binding energies are tied to one measured line, so the functionals' agreement on their size shows little, and it's their changes between members that test them. The runs have a frozen core, and on our test molecules r²SCAN's 2p shifts of Al, Si, P and S were on average 6 to 7% larger than all-electron PySCF's, by up to 0.6 eV, and some metals' were off by as large a share or more. A small shift whose initial- and final-state parts nearly cancel can be off by a larger one. A member with unlike atoms of an element gives the sort that its note names. Unless the quantity names an element, that atom can be of another element from one member to the next, as the one that binds comes first. Outside metals each face has its own zero, its vacuum level, so a change of binding energy between faces includes that of their potentials, and spectra wouldn't show it as it stands. Members can differ in their site and coverage, and their own records have the known errors."], "members": [{"member": "Mo(110), with half a layer of O in threefold hollows (2×1)", "note": "1s of C in HfCp2Me2, bonded to 3 H and Hf, and to 2 Mo of the surface; its sort is unchecked against measurements", "r²SCAN": 284.52, "RPBE": 284.57, "PBEsol": 284.57}, {"member": "Ru(0001), with a quarter layer of O in hcp hollows (2×2)", "note": "1s of C in HfCp2Me2, bonded to 3 H and Hf, and to Ru of the surface; its sort is unchecked against measurements", "r²SCAN": 283.95, "RPBE": 284.04, "PBEsol": 284.04}], "agreement": {"margin": 0.1, "all methods": {"on_each_member's_sign": {"agree": 2, "disagree": 0}, "on_each_pair's_order": {"agree": 1, "disagree": 0}}, "RPBE against r²SCAN": {"on_each_member's_sign": {"agree": 2, "disagree": 0}, "on_each_pair's_order": {"agree": 1, "disagree": 0}, "mean_difference": 0.07, "mean_absolute_difference_as_percent_of_the_mean_size": 0.0, "mean_absolute_difference_in_changes_between_members_as_percent_of_their_mean_size": 7.0}, "PBEsol against r²SCAN": {"on_each_member's_sign": {"agree": 2, "disagree": 0}, "on_each_pair's_order": {"agree": 1, "disagree": 0}, "mean_difference": 0.07, "mean_absolute_difference_as_percent_of_the_mean_size": 0.0, "mean_absolute_difference_in_changes_between_members_as_percent_of_their_mean_size": 7.0}}}, {"quantity": "shift from free HfCp2Me2's C bonded to 3 H and Hf, in eV", "methods_and_checks": ["Plane-wave PAW DFT in VASP 6.6.1, as the difference of total energies with and without a core hole, corrected on a surface for the hole's periodic images. Each functional takes the same structure, which r²SCAN+rVV10 in our DFT code relaxed, mostly from a learned potential's proposal. Each element's binding energies are tied to one measured line, so the functionals' agreement on their size shows little, and it's their changes between members that test them. The runs have a frozen core, and on our test molecules r²SCAN's 2p shifts of Al, Si, P and S were on average 6 to 7% larger than all-electron PySCF's, by up to 0.6 eV, and some metals' were off by as large a share or more. A small shift whose initial- and final-state parts nearly cancel can be off by a larger one. A member with unlike atoms of an element gives the sort that its note names. Unless the quantity names an element, that atom can be of another element from one member to the next, as the one that binds comes first. Outside metals each face has its own zero, its vacuum level, so a change of binding energy between faces includes that of their potentials, and spectra wouldn't show it as it stands. Members can differ in their site and coverage, and their own records have the known errors."], "members": [{"member": "Mo(110), with half a layer of O in threefold hollows (2×1)", "note": "1s of C in HfCp2Me2, bonded to 3 H and Hf, and to 2 Mo of the surface; counted from free HfCp2Me2's C bonded to 3 H and Hf; its sort is unchecked against measurements", "r²SCAN": 1.18, "RPBE": 1.07, "PBEsol": 1.16}, {"member": "Ru(0001), with a quarter layer of O in hcp hollows (2×2)", "note": "1s of C in HfCp2Me2, bonded to 3 H and Hf, and to Ru of the surface; counted from free HfCp2Me2's C bonded to 3 H and Hf; its sort is unchecked against measurements", "r²SCAN": 0.74, "RPBE": 0.65, "PBEsol": 0.78}], "agreement": {"margin": 0.1, "all methods": {"on_each_member's_sign": {"agree": 2, "disagree": 0}, "on_each_pair's_order": {"agree": 1, "disagree": 0}}, "RPBE against r²SCAN": {"on_each_member's_sign": {"agree": 2, "disagree": 0}, "on_each_pair's_order": {"agree": 1, "disagree": 0}, "mean_difference": -0.1, "mean_absolute_difference_as_percent_of_the_mean_size": 10.4, "mean_absolute_difference_in_changes_between_members_as_percent_of_their_mean_size": 4.5}, "PBEsol against r²SCAN": {"on_each_member's_sign": {"agree": 2, "disagree": 0}, "on_each_pair's_order": {"agree": 1, "disagree": 0}, "mean_difference": 0.01, "mean_absolute_difference_as_percent_of_the_mean_size": 3.1, "mean_absolute_difference_in_changes_between_members_as_percent_of_their_mean_size": 13.6}}}, {"quantity": "shift from free HfCp2Me2's C bonded to H, 2 C and Hf, in eV", "methods_and_checks": ["Plane-wave PAW DFT in VASP 6.6.1, as the difference of total energies with and without a core hole, corrected on a surface for the hole's periodic images. Each functional takes the same structure, which r²SCAN+rVV10 in our DFT code relaxed, mostly from a learned potential's proposal. Each element's binding energies are tied to one measured line, so the functionals' agreement on their size shows little, and it's their changes between members that test them. The runs have a frozen core, and on our test molecules r²SCAN's 2p shifts of Al, Si, P and S were on average 6 to 7% larger than all-electron PySCF's, by up to 0.6 eV, and some metals' were off by as large a share or more. A small shift whose initial- and final-state parts nearly cancel can be off by a larger one. A member with unlike atoms of an element gives the sort that its note names. Unless the quantity names an element, that atom can be of another element from one member to the next, as the one that binds comes first. Outside metals each face has its own zero, its vacuum level, so a change of binding energy between faces includes that of their potentials, and spectra wouldn't show it as it stands. Members can differ in their site and coverage, and their own records have the known errors."], "members": [{"member": "Mo(110), with half a layer of O in threefold hollows (2×1)", "note": "1s of C in HfCp2Me2, bonded to H, 2 C and Hf; counted from free HfCp2Me2's C bonded to H, 2 C and Hf; its own record has a doubt; its sort is unchecked against measurements. With a hole in every cell the work function is under 2 eV, so the species probably draws too many electrons.", "r²SCAN": 0.34, "RPBE": 0.19, "PBEsol": 0.27}, {"member": "Ru(0001), with a quarter layer of O in hcp hollows (2×2)", "note": "1s of C in HfCp2Me2, bonded to H, 2 C and Hf; counted from free HfCp2Me2's C bonded to H, 2 C and Hf; its own record has a doubt; its sort is unchecked against measurements. With a hole in every cell the work function is under 2 eV, so the species probably draws too many electrons.", "r²SCAN": 0.38, "RPBE": 0.26, "PBEsol": 0.35}], "agreement": {"margin": 0.1, "all methods": {"on_each_member's_sign": {"agree": 2, "disagree": 0}, "on_each_pair's_order": {"agree": 0, "disagree": 0, "too_close_to_tell": 1}}, "RPBE against r²SCAN": {"on_each_member's_sign": {"agree": 2, "disagree": 0}, "on_each_pair's_order": {"agree": 0, "disagree": 0, "too_close_to_tell": 1}, "mean_difference": -0.135, "mean_absolute_difference_as_percent_of_the_mean_size": 37.5, "mean_absolute_difference_in_changes_between_members_as_percent_of_their_mean_size": null}, "PBEsol against r²SCAN": {"on_each_member's_sign": {"agree": 2, "disagree": 0}, "on_each_pair's_order": {"agree": 0, "disagree": 0, "too_close_to_tell": 1}, "mean_difference": -0.05, "mean_absolute_difference_as_percent_of_the_mean_size": 13.9, "mean_absolute_difference_in_changes_between_members_as_percent_of_their_mean_size": null}}}, {"quantity": "shift from the substrate's own line, of a surface atom that the species has changed, in eV", "methods_and_checks": ["Plane-wave PAW DFT in VASP 6.6.1, as the difference of total energies with and without a core hole, corrected on a surface for the hole's periodic images. Each functional takes the same structure, which r²SCAN+rVV10 in our DFT code relaxed, mostly from a learned potential's proposal. Each element's binding energies are tied to one measured line, so the functionals' agreement on their size shows little, and it's their changes between members that test them. The runs have a frozen core, and on our test molecules r²SCAN's 2p shifts of Al, Si, P and S were on average 6 to 7% larger than all-electron PySCF's, by up to 0.6 eV, and some metals' were off by as large a share or more. A small shift whose initial- and final-state parts nearly cancel can be off by a larger one. A member with unlike atoms of an element gives the sort that its note names. Unless the quantity names an element, that atom can be of another element from one member to the next, as the one that binds comes first. Outside metals each face has its own zero, its vacuum level, so a change of binding energy between faces includes that of their potentials, and spectra wouldn't show it as it stands. Members can differ in their site and coverage, and their own records have the known errors."], "members": [{"member": "Mo(110), with half a layer of O in threefold hollows (2×1)", "note": "3d5/2 of surface Mo bonded to O and 10 Mo, and to C of the species; its sort is unchecked against measurements", "r²SCAN": 0.23, "RPBE": 0.18, "PBEsol": 0.18}, {"member": "Ru(0001), with a quarter layer of O in hcp hollows (2×2)", "note": "3d5/2 of surface Ru bonded to 9 Ru, and to C of the species; its sort is unchecked against measurements", "r²SCAN": -0.32, "RPBE": -0.29, "PBEsol": -0.28}], "agreement": {"margin": 0.1, "all methods": {"on_each_member's_sign": {"agree": 2, "disagree": 0}, "on_each_pair's_order": {"agree": 1, "disagree": 0}}, "RPBE against r²SCAN": {"on_each_member's_sign": {"agree": 2, "disagree": 0}, "on_each_pair's_order": {"agree": 1, "disagree": 0}, "mean_difference": -0.01, "mean_absolute_difference_as_percent_of_the_mean_size": 14.5, "mean_absolute_difference_in_changes_between_members_as_percent_of_their_mean_size": 14.5}, "PBEsol against r²SCAN": {"on_each_member's_sign": {"agree": 2, "disagree": 0}, "on_each_pair's_order": {"agree": 1, "disagree": 0}, "mean_difference": -0.005, "mean_absolute_difference_as_percent_of_the_mean_size": 16.4, "mean_absolute_difference_in_changes_between_members_as_percent_of_their_mean_size": 16.4}}}]}